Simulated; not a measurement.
{"material": "amorphous Si₆₂H₂₄N₇O₇ at 2.322 g/cm³", "nominal_atomic_percent": {"H": 24.0, "N": 7.0, "O": 7.0, "Si": 62.0}, "how_its_cells_were_made": "Learned potentials (NEPs) cooled 6 melts of about 118 atoms (starting temperature 2200 to 2500 K) at 4.8 to 21 K/ps, at the stated density. Of several coolings of each, the amorphous one of lowest energy was annealed by the learned potential PET-MAD. The amorphous ones were 4 from NEP89 and 2 from the NEP fitted to PBEsol. VASP, in r²SCAN+rVV10 without spin, then relaxed each glass's atoms at 0 K. Springs hindered gas molecules from forming while it was hot, and O from bonding to C or H. The density is an input. So fast a quench leaves far more dangling bonds than a real film has, and the composition may really crystallise or unmix.", "cell": "Number 4 of 6. One cell's values scatter about the glass's.", "atoms_in_the_cell": {"H": 28, "N": 8, "O": 8, "Si": 72}, "structure": {"method": "A learned potential's quench, last relaxed in r²SCAN+rVV10 by our DFT code.", "cubic_cell_side_angstrom": 11.788, "positions_angstrom": {"H": [[4.76, 4.89, 11.6], [6.05, 0.2, 1.3], [1.66, 5.49, 9.16], [9.15, 6.58, 11.47], [7.83, 11.19, 11.2], [0.66, 10.16, 6.58], [5.23, 9.59, 7.38], [11.24, 6.58, 9.85], [3.44, 3.12, 1.56], [10.96, 6.09, 0.78], [11.7, 4.94, 2.72], [0.15, 4.39, 9.13], [3.98, 10.17, 5.55], [8.12, 10.27, 1.47], [1.56, 2.14, 5.49], [0.16, 1.26, 0.15], [1.79, 5.52, 3.6], [10.93, 4.48, 4.17], [4.81, 3.3, 9.84], [7.5, 8.98, 6.77], [3.71, 8.09, 0.0], [4.96, 4.77, 1.94], [4.75, 8.45, 9.92], [10.16, 11.18, 1.45], [10.08, 11.64, 4.96], [5.48, 11.23, 10.11], [0.2, 7.17, 4.18], [3.59, 9.93, 11.37]], "N": [[7.39, 5.39, 1.17], [5.53, 8.22, 5.13], [6.28, 5.66, 3.91], [7.19, 6.46, 6.47], [9.66, 1.75, 3.13], [7.96, 1.51, 5.28], [5.76, 0.91, 3.84], [5.4, 7.39, 1.91]], "O": [[8.11, 11.34, 3.49], [7.82, 7.99, 1.39], [7.06, 9.3, 9.49], [6.38, 10.7, 5.36], [6.13, 9.92, 2.78], [5.99, 9.42, 0.19], [6.73, 7.13, 10.9], [8.01, 7.8, 4.21]], "Si": [[0.32, 3.72, 1.98], [0.73, 10.77, 0.08], [6.06, 5.17, 6.9], [1.21, 6.24, 4.74], [0.79, 9.8, 3.4], [3.48, 3.42, 4.58], [3.31, 5.01, 11.26], [10.24, 8.11, 6.42], [8.6, 3.14, 3.02], [2.44, 2.87, 10.72], [8.36, 1.8, 6.92], [6.0, 5.77, 2.2], [9.6, 7.28, 4.29], [0.12, 2.33, 10.89], [9.7, 10.16, 7.56], [7.83, 6.77, 0.28], [9.53, 4.88, 4.44], [10.63, 2.21, 6.89], [5.65, 4.25, 4.79], [6.06, 8.6, 10.56], [6.74, 7.01, 4.88], [7.99, 0.0, 8.25], [8.4, 3.95, 0.89], [6.4, 8.78, 1.64], [8.51, 6.92, 7.57], [2.59, 3.97, 6.77], [5.72, 0.26, 8.89], [8.61, 0.47, 10.51], [10.22, 4.43, 6.61], [3.74, 7.76, 1.45], [1.65, 8.24, 9.27], [3.03, 9.63, 2.67], [3.87, 5.85, 7.35], [8.57, 8.74, 9.06], [6.54, 11.14, 3.81], [0.17, 1.62, 8.65], [2.58, 3.94, 2.46], [2.33, 5.95, 1.39], [7.26, 3.55, 8.03], [2.43, 2.25, 8.39], [9.5, 9.83, 1.29], [5.74, 1.65, 1.06], [2.91, 6.29, 9.41], [0.6, 7.5, 7.31], [3.59, 0.23, 7.85], [0.37, 8.53, 11.22], [9.05, 4.92, 8.54], [0.24, 7.05, 1.19], [4.04, 1.18, 3.94], [3.7, 1.2, 0.02], [11.66, 11.13, 8.51], [9.04, 0.63, 4.27], [2.79, 11.08, 10.91], [9.94, 9.06, 10.92], [2.62, 7.47, 6.06], [3.94, 8.75, 4.69], [2.99, 0.26, 2.1], [3.23, 11.6, 5.62], [7.44, 2.27, 11.42], [0.68, 11.73, 2.16], [6.04, 2.49, 9.64], [10.9, 5.13, 9.9], [10.68, 4.03, 0.11], [11.39, 1.79, 3.03], [0.57, 5.22, 6.69], [10.68, 11.21, 10.56], [6.17, 9.37, 6.26], [1.02, 10.95, 5.38], [2.12, 10.46, 8.8], [10.83, 8.43, 2.67], [6.79, 2.29, 4.22], [0.29, 1.39, 5.25]]}}, "density": {"method": "It's an input.", "g_per_cm3": 2.32}, "pressure": {"method": "The static pressure at that density, in r²SCAN+rVV10 by our DFT code.", "known_error": "It was within 1.5 GPa of VASP's in 19 films. It depends on the quench, and isn't a prediction of a deposited film's stress.", "gpa": 4.4}, "thermal_conductivity": {"method": "Calculated by the harmonic theory of Allen and Feldman, in r²SCAN+rVV10 without spin, by our plane-wave PAW DFT code. That relaxed the cell's atoms again at its volume, to 0.003 eV/Å, and found its force constants by perturbation theory, at 500 eV and the k-point (¼, ¼, ¼). They were interpolated to 4×4×4 wavevectors, with the long-ranged forces of the Born charges. A mode's diffusivity sums its couplings to the others by the heat flux, and we gave that sum's delta function a Gaussian's standard deviation of 1.3 meV, which is four spacings of the lower half of the modes. The modes have Bose–Einstein statistics, and the structure is frozen at every temperature. Anharmonicity, the long free paths of sound waves, any electrons' heat and a film's interfaces are left out.", "known_error": "It failed its check, and can read far too low. For 17 films of silicon nitride, silicon and carbon at room temperature, it gave a median 0.7 of the measured value, and 0.4 to 1.0 for eight in ten. It told them apart no better than one constant does. Hydrogenated silicon came out at a third of the measured value, and a bulk diamond-like carbon at under a tenth. Three carbon films read 0.8 to 1.5 at room temperature, and 0.4 to 0.9 at 100 K.", "cautions": ["Some of these results are doubtful; see the notes after them."], "at_300_k_w_per_m_k": 0.634, "along_x_y_and_z_at_300_k_w_per_m_k": [0.642, 0.672, 0.587], "by_temperature_w_per_m_k": {"100 K": 0.365, "150 K": 0.482, "200 K": 0.556, "250 K": 0.603, "300 K": 0.634, "400 K": 0.67, "500 K": 0.69, "600 K": 0.701}, "notes_on_the_results": {"cautions": ["In this cell, halving or doubling the Gaussian changes the value at 100 K by 12%."]}}, "dielectric_response": {"method": "Perturbation theory in r²SCAN+rVV10 by our DFT code, on a shifted 2×2×2 mesh, with the ions' part from the harmonic modes at Γ. One soft mode can dominate that part in a cell.", "known_error": "These weren't checked against measurements, and defect levels in a quenched cell's gap can inflate them. In 16 cells the electronic constant was a median 7% above that of a method in VASP, and the static one 11%.", "electronic_dielectric_constant": 11.1, "static_dielectric_constant": 13.5, "mean_born_charges_e": {"H": -0.62, "N": -3.17, "O": -2.35, "Si": 0.86}}, "run_times": ["r²SCAN+rVV10 relaxation, perturbation theory with a field and Allen–Feldman sums in our DFT code (116 atoms): 948 s on 16 vCPUs (AMD EPYC)."]}